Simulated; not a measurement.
{"material": "amorphous Zn₆₄In₃₆ oxide", "family": "amorphous oxide semiconductors", "design": {"base": "In", "second": "Zn", "second_percent": 64, "third": null, "third_percent": 0, "fourth": null, "fourth_percent": 0}, "nominal_atomic_percent": {"In": 16.51, "O": 54.13, "Zn": 29.36}, "method": "One cell of this glass, which learned potentials quenched from the melt and DFT then relaxed. One cell's values scatter about the glass's. Springs kept the hot anions from pairing. So fast a quench leaves more disorder than a real glass has, and the composition may really crystallise or unmix. VASP then calculated the cells in r²SCAN+rVV10 at one k-point, without spin. A cell counts as relaxed if no force is over 0.15 eV/Å. A learned potential proposes how the ions follow a strain or a field, and directions in which it slides are pinned. That can leave one cell's modulus a fifth too high. The moduli are Voigt's averages, an upper bound. Neighbours are counted within 1.32 times the cation's usual distance to its three nearest anions, and their means are over the cations. The mean bond length averages each kind of bond's median. The formation energy is from the elements' crystals and molecules, whose runs had their own cutoff and k-meshes, with no correction. The electrons' responses are plain r²SCAN's. The spectrum is of independent electrons on a finer mesh, with the empty bands raised by HSE06's shift. Tauc's line is fitted where α is 30,000 to 200,000 per cm, and no gap is given where it ends well below the cells' lowest transitions. The index is at 633 nm, from ε∞ in a finite field, with that spectrum's dispersion.", "check_against_measurements": {"summary": "Against measurements on dense films and bulk glasses of oxides and oxynitrides, this method's mean error, and its root-mean-square error in a change, were: density 1% low and 5% (45 cases); Young's modulus 18% low and 21% (29 cases); index 1% high and 3% (34 cases); dielectric constant κ 3% low and 37% (76 cases); Tauc gap 13% low and 23% (31 cases, and 1 with no value). Over amorphous materials of all sorts, they were 1% high and 2% for 50 bond lengths, and 1% high and 13% for 53 coordination numbers. No formation energy or thermal conductivity was compared.", "properties": {"density": {"bar": "met", "least_change_taken_as_resolved": "12%"}, "Young's modulus": {"bar": "missed, with an error in a change of 21% (23% among films), against a bar of 11% and 64% for predicting no change", "least_change_taken_as_resolved": "26%"}, "refractive index": {"bar": "missed, with an error in a change of 4.1% among films, against a bar of 3.5% and 19% for predicting no change", "least_change_taken_as_resolved": "7%"}, "dielectric constant κ": {"bar": "missed, with an error in a change of 37% (45% among films), against a bar of 15% and 90% for predicting no change", "least_change_taken_as_resolved": "57%"}, "mean bond length": {"bar": "missed, with an error in a change of 2.7% among films, against a bar of 2% and 22% for predicting no change", "least_change_taken_as_resolved": "4%"}, "mean coordination number": {"bar": "missed, with an error in a change of 13% (15% among films), against a bar of 10% and 69% for predicting no change", "least_change_taken_as_resolved": "17%"}}}, "atoms_in_the_cell": {"In": 16, "O": 53, "Zn": 29}, "density_g_per_cm3": 6.209, "youngs_modulus_gpa": 106.031, "mean_coordination": 4.689, "mean_bond_length_angstrom": 2.053, "formation_energy_ev_per_atom": -1.634, "bulk_modulus_gpa": 118.278, "shear_modulus_gpa": 39.254, "failures": [], "structure_from_the_learned_potential": {"cubic_cell_side_angstrom": 10.738, "positions_angstrom": {"In": [[5.159, 8.322, 5.579], [6.415, 8.009, 2.663], [3.361, 2.966, 4.78], [8.187, 1.526, 10.367], [2.65, 0.04, 3.478], [10.572, 0.875, 5.636], [7.397, 10.605, 7.805], [1.446, 5.403, 2.372], [8.471, 10.693, 2.839], [2.204, 7.457, 7.864], [10.685, 2.327, 2.169], [6.463, 5.052, 5.11], [9.1, 6.86, 7.814], [8.6, 3.619, 7.365], [2.904, 0.066, 6.728], [0.562, 8.246, 4.917]], "O": [[9.471, 2.96, 9.696], [4.669, 9.517, 2.314], [9.207, 3.824, 2.129], [8.127, 7.54, 9.478], [5.857, 6.517, 1.369], [5.955, 10.323, 9.471], [1.964, 8.868, 3.474], [3.107, 6.424, 1.659], [1.595, 3.231, 9.018], [0.167, 7.96, 8.549], [7.324, 9.558, 1.369], [10.027, 5.037, 7.873], [0.843, 0.149, 9.489], [8.487, 4.201, 5.149], [6.265, 1.838, 0.238], [0.964, 9.927, 6.396], [1.502, 6.833, 6.05], [5.049, 3.994, 8.696], [4.005, 1.559, 7.738], [1.459, 0.826, 1.904], [1.997, 1.329, 5.121], [2.338, 8.471, 0.107], [9.461, 0.883, 1.185], [3.041, 4.794, 3.78], [7.157, 5.409, 7.168], [5.123, 7.047, 9.433], [7.448, 4.766, 10.718], [9.718, 9.3, 3.804], [9.686, 1.552, 3.903], [4.047, 1.636, 3.202], [6.802, 9.377, 4.268], [9.071, 10.341, 6.566], [5.228, 3.437, 5.59], [3.722, 0.683, 0.16], [2.516, 4.055, 6.439], [9.32, 7.359, 5.806], [10.392, 2.378, 7.052], [5.521, 6.752, 4.267], [8.832, 10.534, 9.331], [2.437, 5.927, 9.238], [6.392, 4.187, 3.125], [0.16, 6.516, 3.521], [0.14, 5.788, 0.484], [1.49, 3.54, 1.381], [6.937, 1.36, 3.239], [4.161, 6.81, 6.735], [8.225, 6.758, 2.942], [4.158, 10.135, 5.166], [10.19, 8.753, 0.815], [7.291, 2.001, 7.87], [3.275, 9.296, 8.191], [6.447, 8.897, 7.093], [4.415, 3.654, 1.151]], "Zn": [[10.479, 9.836, 8.157], [3.05, 8.359, 1.961], [2.622, 10.149, 9.938], [5.76, 3.801, 10.495], [0.795, 4.101, 7.22], [3.007, 2.21, 1.207], [7.529, 5.23, 1.937], [3.264, 3.528, 8.203], [5.381, 5.799, 7.937], [1.34, 4.633, 10.225], [5.187, 8.765, 8.632], [5.677, 2.52, 2.219], [8.363, 8.964, 5.336], [9.291, 5.858, 4.464], [5.499, 0.132, 3.823], [8.479, 9.053, 10.585], [5.531, 10.419, 0.754], [0.335, 10.474, 0.671], [2.999, 5.781, 5.474], [9.793, 7.784, 2.403], [9.393, 4.511, 0.166], [4.864, 1.226, 9.454], [3.583, 6.774, 10.558], [0.224, 1.899, 8.976], [8.149, 2.95, 3.658], [5.623, 2.692, 7.25], [0.568, 7.56, 10.45], [4.582, 5.262, 2.383], [6.761, 6.582, 10.368]]}}, "structure_relaxed_by_dft": {"cubic_cell_side_angstrom": 10.7, "positions_angstrom": {"In": [[5.124, 8.305, 5.566], [6.353, 7.993, 2.653], [3.353, 2.947, 4.797], [8.138, 1.523, 10.301], [2.672, 0.028, 3.445], [10.532, 0.845, 5.593], [7.358, 10.58, 7.762], [1.425, 5.366, 2.368], [8.428, 10.648, 2.825], [2.209, 7.41, 7.848], [10.634, 2.307, 2.154], [6.447, 5.053, 5.081], [9.075, 6.811, 7.78], [8.58, 3.593, 7.343], [2.875, 0.087, 6.72], [0.557, 8.219, 4.91]], "O": [[9.46, 2.938, 9.659], [4.618, 9.48, 2.32], [9.178, 3.833, 2.136], [8.131, 7.499, 9.455], [5.815, 6.502, 1.356], [5.945, 10.305, 9.441], [1.982, 8.817, 3.49], [3.076, 6.375, 1.641], [1.65, 3.174, 9.002], [0.182, 7.903, 8.517], [7.276, 9.517, 1.366], [10.026, 4.999, 7.835], [0.845, 0.117, 9.454], [8.455, 4.175, 5.137], [6.23, 1.83, 0.259], [0.96, 9.882, 6.389], [1.519, 6.82, 6.025], [5.086, 4.023, 8.659], [4.036, 1.507, 7.68], [1.444, 0.801, 1.9], [1.973, 1.321, 5.081], [2.333, 8.383, 0.065], [9.403, 0.884, 1.169], [3.018, 4.755, 3.759], [7.199, 5.442, 7.131], [5.112, 7.033, 9.403], [7.428, 4.747, 10.677], [9.696, 9.288, 3.799], [9.648, 1.546, 3.878], [4.049, 1.644, 3.204], [6.773, 9.357, 4.249], [9.02, 10.311, 6.522], [5.233, 3.442, 5.561], [3.702, 0.66, 0.173], [2.536, 4.079, 6.421], [9.308, 7.335, 5.784], [10.359, 2.343, 7.017], [5.464, 6.733, 4.247], [8.804, 10.491, 9.281], [2.502, 5.783, 9.143], [6.347, 4.185, 3.103], [0.152, 6.49, 3.508], [0.136, 5.768, 0.476], [1.463, 3.513, 1.38], [6.917, 1.362, 3.232], [4.161, 6.783, 6.719], [8.162, 6.746, 2.964], [4.144, 10.117, 5.167], [10.14, 8.728, 0.833], [7.259, 2.008, 7.861], [3.266, 9.248, 8.148], [6.448, 8.844, 7.065], [4.368, 3.651, 1.117]], "Zn": [[10.427, 9.782, 8.121], [3.021, 8.301, 1.944], [2.621, 10.087, 9.896], [5.743, 3.793, 10.463], [0.806, 4.018, 7.166], [2.977, 2.201, 1.179], [7.513, 5.215, 1.932], [3.237, 3.945, 8.273], [5.452, 5.832, 7.9], [1.284, 4.571, 10.193], [5.165, 8.755, 8.612], [5.638, 2.518, 2.206], [8.311, 8.912, 5.324], [9.267, 5.822, 4.458], [5.49, 0.182, 3.882], [8.432, 9.034, 10.547], [5.493, 10.406, 0.766], [0.322, 10.44, 0.665], [3.011, 5.785, 5.418], [9.736, 7.757, 2.411], [9.357, 4.49, 0.159], [4.809, 1.24, 9.413], [3.587, 6.699, 10.515], [0.257, 1.871, 8.938], [8.115, 2.932, 3.652], [5.554, 2.681, 7.238], [0.532, 7.541, 10.424], [4.558, 5.232, 2.388], [6.751, 6.58, 10.35]]}}, "run_times": ["melt and quench on the learned potential PET-MAD-S 1.6, 6 runs (96 to 98 atoms): 2,405 to 6,053 s each on 16 vCPUs (AMD EPYC, Intel Xeon).", "r²SCAN+rVV10 relaxation in VASP, 6 runs (96 to 98 atoms): 887 to 26,553 s each on 16 vCPUs (AMD EPYC, Intel Xeon).", "r²SCAN response to a field in VASP, 4 runs (96 to 98 atoms): 1,946 to 3,863 s each on 16 vCPUs (AMD EPYC, Intel Xeon).", "r²SCAN+rVV10 force constants in VASP, 4 runs (96 to 98 atoms): 1,268 to 2,323 s each on 16 vCPUs (AMD EPYC).", "r²SCAN+rVV10 elastic constants in VASP, 5 runs (96 to 98 atoms): 2,190 to 2,639 s each on 16 vCPUs (AMD EPYC, Intel Xeon).", "HSE06 levels in VASP, 4 runs (96 to 98 atoms): 260 to 526 s each on 16 vCPUs (AMD EPYC, Intel Xeon).", "r²SCAN optical spectrum in VASP, 4 runs (96 to 98 atoms): 1,414 to 3,112 s each on 16 vCPUs (AMD EPYC, Intel Xeon).", "r²SCAN+rVV10 elastic constants in VASP, with no result: 4,042 s on 16 vCPUs (Intel Xeon)."]}